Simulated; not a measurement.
{"formula": "MgCdCl4", "space_group": "C2/m", "property": "refractive index and optical absorption", "method": {"name": "r²SCAN+rVV10 by independent particles, moved to HSE06's gap, without excitons, local fields, phonons or spin–orbit coupling", "program": "dft", "known_error": "In our tests on 54 crystals with direct gaps over 1.2 eV, it missed the refractive index measured below the gap by 3% on average, while Abbe numbers were about a quarter too high, and absorption near the edge was often only half the measured."}, "notes": ["Local fields would lower the index and the absorption most for light polarised perpendicular to its layers. In our tests on four layered semiconductors, that index less the one within the layers was 0.2 to 0.6 too high, so a large birefringence may be half the real one, and a small one many times too small or of the wrong sign.", "The onsets rest on HSE06's gap, which is too narrow in such halides, and leave out excitons, which lower a real edge and so take back part of that error. In our tests on five, that gap lay from 1.5 eV under the measured edge of absorption to 0.3 above it.", "The remaining notes are on the crystal's structure and ground state.", "The gap of a halide in r²SCAN+rVV10 is typically 25 to 35% too narrow, by our tests."], "structure": {"cell": {"a": 13.327, "b": 3.719, "c": 6.489, "beta": 118.93}, "sites": [["Mg", "2a", 0, 0, 0], ["Cd", "2d", 0, 0.5, 0.5], ["Cl", "4i", 0.1215, 0, 0.8018], ["Cl", "4i", 0.3809, 0, 0.7275]], "relaxed_in": "r²SCAN+rVV10", "starting_structure": "a calculated one from the Alexandria database"}, "values": {"refractive_index_at_long_wavelengths": 1.78, "electronic_permittivity": 3.16, "refractive_index_at_589_nm": 1.8, "refractive_index_at_589_nm_by_polarisation": {"nearly perpendicular to the bc plane": 1.78, "along b": 1.81, "at 5° from c": 1.82}, "birefringence_at_long_wavelengths": 0.044, "birefringence_at_589_nm": 0.047, "abbe_number": 43, "onset_of_direct_absorption_at_1_per_μm_eV": 5.61, "onset_above_band_gap_eV": 0.23, "onset_of_direct_absorption_at_10_per_μm_eV": 6.29, "direct_absorption_at_589_nm_per_μm": 0, "efficiency_of_an_ideal_solar_cell_0.5_μm_thick_by_direct_absorption_percent": 0.0}, "ground_state": {"method": "r²SCAN+rVV10", "program": "dft", "energy_above_hull_meV_per_atom": 10, "magnetic_order": "none"}, "notes_on_the_results": {"notes": ["Every transition is moved up by 0.80 eV, which makes the least direct gap 5.52 eV, as in HSE06. The band gap in HSE06 is 5.39 eV, and without phonons nothing is absorbed between the two.", "The transition across r²SCAN+rVV10's least direct gap, at Γ, is allowed: its Kane energy 2|p|²/m is 1.78 eV, as a mean over polarisations. That is summed over the 2 transitions within about 0.03 eV of the lowest.", "Some polarisation reaches 1 per μm at 5.54 eV, and at 5.76 eV all of them do, a spread of 0.22 eV. The first polarisation lies perpendicular to the bc plane and the last at 5° from c, 84° apart.", "Up to 13 eV, the mean ε₂, smoothed by 0.1 eV, has peaks of 2.4 at 7.8 eV, 5.1 at 9.1 eV and 6.8 at 11.8 eV."]}, "run_times": {"this_property": ["HSE06 single point with band energies (6 atoms, 45 k-points, bands at 7 k-points): 10 s on 16 vCPUs (Intel Xeon).", "r²SCAN+rVV10 single point with independent-particle optics (6 atoms, 135 k-points, 56 bands, k·p interpolation between the k-points): 41 s on 4 vCPUs (Intel Xeon).", "r²SCAN+rVV10 single point with independent-particle optics (6 atoms, 135 k-points, 1 k-point for the optics, 16 empty bands): 24 s on 4 vCPUs (Intel Xeon).", "Together these used 7.0 vCPU-minutes."]}}